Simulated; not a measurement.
{"formula": "ScInO3", "space_group": "R-3", "property": "point defect", "of": {"defect": "Sc vacancy"}, "method": {"name": "r²SCAN supercell at one k-point, searched from several starting structures in PBEsol, corrected for its size, and set against HSE06's band edges", "program": "VASP 6.6.1, with our DFT code for the band edges and the permittivity, and pydefect 0.10.1 for the correction", "known_error": "This sort of defect wasn't checked systematically, but donors' levels deeper than 0.1 eV were 0.4 eV from measured ones on average, and anion vacancies' 0.6 eV, and localised holes were up to 0.8 eV too deep; formation energies were 0.5 eV off for Schottky and Frenkel pairs, nearly all in halides, and a like calculation of neutral oxygen vacancies was 0.8 eV off."}, "notes": ["Charges from +3 to −3 were calculated, in a supercell of 60 atoms whose images lie 9.6 Å apart. There, at one mean-value k-point, away from Γ, VASP relaxed 57 defect structures with PBEsol, and then, with r²SCAN, the best at each charge that the defect held. A relaxation stops, often at its first step in the second functional, once it is predicted to gain under 4 meV more in the first or 8 meV in the second, and that gain is counted. One that runs out of steps may have up to 50 meV left. The size correction (after Kumagai and Oba) uses a static permittivity of 14.4 to 16.0 by axis.", "At a charge of −1 or above, the vacancy's holes can bond the anions around it in many ways. So further starting structures brought those anions together, or moved one towards the empty site. The most promising new structures, if any, were also relaxed in r²SCAN, and count where it finds them clearly lower. A still lower one isn't ruled out.", "The remaining notes are on the crystal's structure and ground state.", "The gap in r²SCAN is typically 20 to 30% too narrow, by our tests."], "caution": "Some of these results are doubtful; see the notes after them.", "values": {"host_band_gap_eV": 4.88, "stable_charges": [3, 2, 1, -2, -3], "further_charges_may_be_stable": true, "transition_levels": [{"charges": "+3/+2", "above_valence_band_eV": 0.64, "below_conduction_band_eV": 4.23}, {"charges": "+2/+1", "above_valence_band_eV": 1.19, "below_conduction_band_eV": 3.68}, {"charges": "+1/-2", "above_valence_band_eV": null, "below_conduction_band_eV": null}, {"charges": "-2/-3", "above_valence_band_eV": 1.98, "below_conduction_band_eV": 2.9, "kind": "hole localised at the defect"}], "formation_energy_with_fermi_level_at_valence_band_top_eV": {"+3": 2.67, "+2": 3.31, "+1": 4.5, "0": 6.23, "-1": 7.63, "-2": 9.11, "-3": 11.09}, "formation_energy_with_fermi_level_in_mid_gap_eV": 3.78, "growth_for_these_energies": {"favours_the_defect": "most", "chemical_potentials_from_elements_at_0_K_eV": {"Sc": -7.99}, "in_equilibrium_with": ["the phases into which the crystal would decompose, in its place", "O₂ gas at 1000 K and 1 bar", "solid Sc₂O₃ from the Materials Project"]}, "opposite_growth": {"chemical_potentials_from_elements_at_0_K_eV": {"Sc": -5.04}, "in_equilibrium_with": ["the phases into which the crystal would decompose, in its place", "solid In₂O₃ from the Materials Project", "solid Sc₂O₃ from the Materials Project", "solid InO from Alexandria"], "adds_to_formation_energy_eV": 2.95}, "unpaired_electrons": {"+3": 0, "+2": 1, "+1": 0, "-2": 1, "-3": 0}, "capture_of_a_carrier": {"charge_before": -2, "captures": "electron", "zero_phonon_line_eV": 2.9, "relaxation_energy_eV": 1.06, "mean_phonon_energy_meV": 53, "huang_rhys_factor": 20.2, "classical_barrier_to_nonradiative_capture_eV": 0.79, "emission_peak_if_radiative_eV": 1.84, "emission_width_at_300_K_eV": 0.64}}, "structure": {"cell": {"a": 5.418, "c": 14.408}, "sites": [["Sc", "6c", 0, 0, 0.1455], ["In", "6c", 0, 0, 0.3579], ["O", "18f", 0.0082, 0.3029, 0.7519]], "relaxed_in": "r²SCAN", "starting_structure": "a calculated one from the Open Quantum Materials Database"}, "ground_state": {"method": "r²SCAN", "program": "our DFT code", "energy_above_hull_meV_per_atom": 37, "magnetic_order": "none"}, "notes_on_the_results": {"notes": ["Aligned by the mean electrostatic potential, HSE06's valence-band top lies 0.70 eV below r²SCAN's, and its conduction-band bottom 0.27 eV above r²SCAN's, whose gap is 3.91 eV with the supercell's settings. Unless it is said below, a deep level stays put while those edges move, so its depth changes by that edge's shift.", "The level (+1/−2) isn't settled, since if the localised hole comes out too deep, it comes out too near the valence band. The crossing (+1/−3) doesn't depend on that, and lies 1.65 eV above the valence-band top. At the level (−2/−3) the hole is localised on a single O (one with 2 In and 1 Sc neighbours). Its energy is taken from the orbital that it empties, in the distorted cell with that orbital filled, since r²SCAN would spread it out, and moves with the valence-band top from r²SCAN to HSE06.", "At a charge of −3, its 6 nearest O (at first 2.07 to 2.19 Å away) move about 0.2 Å outwards. At a charge of +1, one O atom nearby moves 2.0 Å, into the empty site, and then has 2 O at 1.43 to 1.51 Å. At a charge of +2, with one unpaired electron and 79% of the atoms' spin on three O, one O atom nearby moves 2.1 Å, into the empty site, and then has 2 O at 1.35 to 1.43 Å. At a charge of +3, one O atom nearby moves 2.2 Å, into the empty site, and then has 2 O at 1.40 to 1.46 Å, while one other O atom moves 1.4 Å, and 4 atoms have between them formed 3 O–O bonds of 1.40 to 1.49 Å. At a charge of −2 the defect has the localised hole. 75% of its orbital is on one O, with 10% on another O nearby. The first O's bond to Sc, of 2.03 Å, lengthens by 0.14 Å, and its 2 bonds to In, of 2.04 to 2.13 Å, lengthen by 0.08 Å.", "At a charge of −1 it or the atoms near it can rearrange, but the best such structure that was found misses being stable by 0.05 eV where it comes nearest: one O atom nearby moves 1.0 Å, and then has 1 O at 1.49 Å, while one other O atom moves 0.7 Å.", "These energies put the crystal 37 meV per atom above its competing phases of other formulas, so it is taken as level with them, which narrows the chemical potentials' range or fixes them.", "At a charge of −2 the defect can capture an electron from the conduction-band bottom, which frees 2.90 eV. The atoms then move, by 2.3 amu^½ Å in mass-weighted distance, and give 1.06 eV to phonons, so the emission peaks at 1.84 eV. Of that relaxation, 0.40 eV is the correction for the cell's size, mostly for the ions' polarisation beyond it. The motion and its forces are only those within the cell. By the forces that set off that motion, the phonons' mean energy is 53 meV, and so the Huang–Rhys factor is 20. That makes the band 0.56 eV wide at half its height in the cold, and 0.64 eV at 300 K. The two states' parabolas cross 0.79 eV up, which is the classical barrier to capture without light. Any error in HSE06's gap passes into these energies. Stiff modes rule the phonons' mean energy, so the Huang–Rhys factor is a lower bound. In our tests in GaN, this method's emission peaks were 0.15 to 0.9 eV too low.", "By this method a hole also traps itself in the perfect crystal, by 0.43 eV, so no more than the rest of its depth binds it to the defect.", "These numbers aren't settled, and are only for information. Counted from the valence-band top, the runs put the level (+1/−2) at 1.54 eV.", "O₂ is taken as no richer than at 1000 K and 1 bar, and all else is at 0 K. With the Fermi level less than 1.18 eV below the conduction-band bottom its energy is below zero, so it would form until it had pushed the Fermi level back.", "The size correction reaches 1.9 eV, so the energy at a charge of −3 is less sure. The level (+3/+2) lies inside r²SCAN's own valence band, and would leave the gap if it moved with that edge to HSE06's. Only the nearest neighbours are listed, so longer bonds may be left out. HSE06 often makes so wide a gap too narrow, by a few tenths of an eV or, in the widest, by over 2 eV, so levels may lie further from one edge or both than is given, and one just inside the true gap may be missed. The edges' error also passes into the formation energies of charged states, and of those with a shallow or localised carrier."]}, "run_times": {"this_property": ["Our DFT code, r²SCAN single point (10 atoms, 98 k-points): 6 s on 4 vCPUs (Intel Xeon 6975P-C).", "Our DFT code, HSE06 single point with band energies (10 atoms, 50 k-points, bands at 2 k-points): 25 s on 16 vCPUs (AMD EPYC).", "Our DFT code, r²SCAN single point with band energies (10 atoms, 196 k-points, bands at 4 k-points): 4 s on 4 vCPUs (AMD EPYC 9R45).", "Our DFT code, r²SCAN DFPT Γ-point phonons, permittivity and Born charges with their ground state (10 atoms, 98 k-points, further k-points of its own for the field's response): 34 s on 4 vCPUs (Intel Xeon Platinum 8488C).", "pydefect, finite-size charge corrections, 71 runs: 2 to 4 s each on 4 vCPUs, summing to 2.7 min.", "Its runs, timed or not, include those on the perfect crystal, and any on an element, but not those behind its hull of competing phases."]}}